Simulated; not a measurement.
{"formula": "CuMnCl5", "space_group": "C2/c", "property": "Bader charges", "method": {"name": "r²SCAN+U+rVV10 (U = 3 eV on Cu and 1.7 eV on Mn), with Bader's analysis of the density", "program": "our DFT code", "known_error": "In our tests on over 100 crystals, our DFT code's and VASP's mean charges of an element differed by 0.01 e in the median, and by about 0.3 e at most, in perchlorates, where our DFT code's match a calculation with all the electrons."}, "notes": ["Sites are numbered by element in the order of the structure's list, and are given only where an element's atoms differ by 0.05 e or more.", "A Bader charge is not an oxidation state: in a salt it's usually smaller, and in an alloy it also counts how the atoms share the space.", "Our own script averages the atoms' charges, and gives any maximum of the density on a bond between two like atoms of a non-metal or metalloid to those atoms.", "The remaining notes are on the crystal's structure and ground state.", "In our tests on five chlorides and bromides, the gap in r²SCAN with a U was up to 1.5 eV too narrow.", "r²SCAN+U+rVV10 can choose the wrong magnetic order, or give one to a crystal that really has none.", "Where Cu is beyond divalent, the gap and the moments can be false: r²SCAN with a U gave both to LaCuO₃, whose films are paramagnetic metals (Wang et al., arXiv:2504.07369, 2025)."], "caution": "The crystal's structure or ground state is in some doubt; see the notes after the results.", "values": {"mean_charges_e": {"Cu": 1.0, "Mn": 1.6, "Cl": -0.52}, "charges_of_unlike_sites_e": {"Cl1": -0.61, "Cl2": -0.53, "Cl3": -0.47}, "mean_basin_volumes_Å3": {"Cu": 11.9, "Mn": 9.4, "Cl": 27.4}}, "structure": {"cell": {"a": 6.565, "b": 11.577, "c": 8.913, "beta": 110.61}, "sites": [["Cu", "4e", 0, 0.2317, 0.25], ["Mn", "4c", 0.25, 0.25, 0], ["Cl", "4e", 0, 0.8342, 0.25], ["Cl", "8f", 0.0361, 0.3591, 0.4472], ["Cl", "8f", 0.1654, 0.1013, 0.1382]], "relaxed_in": "r²SCAN+U+rVV10 (U = 3 eV on Cu and 1.7 eV on Mn)", "starting_structure": "a calculated one from the Alexandria database"}, "ground_state": {"method": "r²SCAN+U+rVV10", "program": "our DFT code", "energy_above_hull_meV_per_atom": 60, "magnetic_order": "ferrimagnetic", "kind_of_order_is_decided_in_this_method": false}, "notes_on_the_results": {"notes": ["The remaining notes are on the crystal's structure and ground state.", "The magnetic order is undecided, since the lowest states are too close to rank with confidence."]}, "run_times": {"this_property": ["Our DFT code, r²SCAN+U+rVV10 single point with Bader charges (14 atoms, 320 k-points, spin-polarised): 79 s on 16 vCPUs (Intel Xeon)."]}}